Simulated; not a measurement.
{"material": "amorphous Al₀.₉Hf₀.₁O₁.₅₅ on InGaAs₂", "family": "amorphous insulators on silicon, germanium and other cubic channels", "design": {"channel": "InGaAs2", "host": "Al", "guest": "Hf", "share": 0.1, "nitrogen": 0}, "what": "one periodic stack of amorphous Al₀.₉Hf₀.₁O₁.₅₅ and InGaAs₂(001), with two interfaces", "formula": "Al58Ga24Hf6In24As40O111", "method": "A stack is periodic, with two abrupt interfaces on InGaAs₂(001), and has no native oxide, interlayer, hydrogen or fixed charge. Both of the channel's faces end in Ga and In. The insulator has just enough extra anions to take the electrons of the faces' cut bonds. The channel is an unstrained, ordered cell of eight atoms, and not a random alloy. The insulator was melted and quenched between the faces by the learned potential PET-MAD, with every mass set to 25 u, under restraints that keep the channel whole, its back bonds free of anions, the anions apart and the film unpolarised. Then r²SCAN relaxed it for up to about eight steps at one k-point, with the channel's inner planes held, and lined up the two sides by the potentials at their atoms. The insulator's edges are medians over 6 cells of the glass alone, which PET-MAD quenched and r²SCAN relaxed. They are from PBE0 with 1/ε∞ of exact exchange, in one snapshot of PET-MAD's zero-point and 300 K vibrations. The channel's edges are HSE06's at r²SCAN's lattice, with the valence edge raised as spin–orbit coupling raises r²SCAN's. The code is our DFT code, but for the channel's lattice and spin–orbit shift and the glass's ε∞, which are VASP's.", "check_against_measurements": {"summary": "This method failed its check, against internal photoemission from one group on 12 channels and photoemission from seven groups on silicon. Between channels, a change in the insulator's conduction edge over the channel's valence edge was 0.68 eV off (root mean square), where 0.5 was allowed and predicting no change gives 0.70. A change of insulator was 0.69 eV off for electrons, against 0.64, and 0.87 for holes, against 0.92. Without silica, both were about twice as far off as predicting no change. Against internal photoemission, the conduction edges of insulators other than silica lay 0.5 eV too low on silicon, on average, and 0.5 eV too high on germanium. Barriers for holes were 0.7 eV too high on average, and Al₂O₃'s and HfO₂'s on silicon 0.9 to 2.3 eV too high. Nine of the alloy channels weren't compared, SiGe among them. The channel's gap, which the barrier for electrons subtracts, is unchecked, as are the density, the permittivity and the bonds.", "properties": {}}, "caveats": ["The potential feels no long-range field, and it sets where the ions near the interface end up, and so the interface's dipole. Melting eight pairs again in r²SCAN moved their mean barriers by up to 0.7 eV, and the standard errors leave that out.", "A stack has a gap if r²SCAN gives it over 0.3 eV at its one k-point. The others are averaged in, and the mean is unsound if they are the majority.", "By our own rule, a cell is partly crystallised if its cations' strongest Bragg peak is over half a perfect crystal's. Glassy ones have 0.15 to 0.4 of it, and some lie between.", "The hybrid's gaps of these glasses can miss those of real films by about 2 eV either way. Silica's is 9.9 eV against a measured 8.9 (Afanas'ev and Stesmans, 2000)."], "against_photoemission": "This very pair wasn't compared. In the check's Al₂O₃ on InGaAs₂, the insulator's conduction edge over the channel's valence edge is 0.27 eV below one group's measured value, and the barrier for holes is 1.33 eV above what follows from that group's gap of the insulator. This design may miss by another amount.", "this_stack": {"electron_barrier_ev": 3.348, "hole_barrier_ev": 3.238, "r2scan_gap_at_one_k_point_ev": 1.497}, "mean_of_all_stacks": {"electron_barrier_ev": 2.952, "hole_barrier_ev": 3.634, "percent_with_a_gap": 100.0}, "partly_crystallised": false, "strongest_bragg_peak_of_the_cations": 0.249, "mean_atom_of_the_channel_faces": {"bonds_to_insulator_anions": 2.125, "bonds_to_insulator_cations": 0.375, "bonds_along_the_face": 0.0, "share_with_under_four_bonds": 0.0}, "largest_force_left_ev_angstrom": 0.031, "quench_ps": 13.8, "structure_from_learned_potential": {"lattice_angstrom": [[11.782, 0.0, 0.0], [0.0, 11.782, 0.0], [0.0, 0.0, 31.19]], "sites_fractional": [["Ga", 0.0382, 0.0228, 0.4642], ["In", 0.241, 0.2354, 0.4737], ["Ga", 0.0179, 0.5162, 0.463], ["In", 0.2609, 0.755, 0.4685], ["Ga", 0.4981, 0.9797, 0.4745], ["In", 0.792, 0.2895, 0.4704], ["Ga", 0.5167, 0.5209, 0.4686], ["In", 0.7412, 0.7371, 0.4827], ["As", 0.1281, 0.3739, 0.4227], ["As", 0.3956, 0.127, 0.4294], ["As", 0.1256, 0.8759, 0.4203], ["As", 0.3903, 0.6283, 0.4225], ["As", 0.621, 0.3761, 0.4268], ["As", 0.8926, 0.1319, 0.4252], ["As", 0.6225, 0.8672, 0.4276], ["As", 0.883, 0.6391, 0.4261], ["Ga", 0.0053, 0.2548, 0.3765], ["In", 0.2606, 0.0089, 0.3775], ["Ga", 0.0005, 0.7547, 0.3771], ["In", 0.2552, 0.5023, 0.3763], ["Ga", 0.5033, 0.2505, 0.379], ["In", 0.7505, 0.0001, 0.3798], ["Ga", 0.5059, 0.7558, 0.3771], ["In", 0.7535, 0.5063, 0.3785], ["As", 0.1151, 0.125, 0.3305], ["As", 0.385, 0.375, 0.3305], ["As", 0.1151, 0.625, 0.3305], ["As", 0.385, 0.875, 0.3305], ["As", 0.6151, 0.125, 0.3305], ["As", 0.885, 0.375, 0.3305], ["As", 0.6151, 0.625, 0.3305], ["As", 0.885, 0.875, 0.3305], ["Ga", 0.0, 0.0, 0.2833], ["In", 0.25, 0.25, 0.2833], ["Ga", 0.0, 0.5, 0.2833], ["In", 0.25, 0.75, 0.2833], ["Ga", 0.5, 0.0, 0.2833], ["In", 0.75, 0.25, 0.2833], ["Ga", 0.5, 0.5, 0.2833], ["In", 0.75, 0.75, 0.2833], ["As", 0.1151, 0.375, 0.2361], ["As", 0.385, 0.125, 0.2361], ["As", 0.1151, 0.875, 0.2361], ["As", 0.385, 0.625, 0.2361], ["As", 0.6151, 0.375, 0.2361], ["As", 0.885, 0.125, 0.2361], ["As", 0.6151, 0.875, 0.2361], ["As", 0.885, 0.625, 0.2361], ["Ga", 0.0, 0.25, 0.1889], ["In", 0.25, 0.0, 0.1889], ["Ga", 0.0, 0.75, 0.1889], ["In", 0.25, 0.5, 0.1889], ["Ga", 0.5, 0.25, 0.1889], ["In", 0.75, 0.0, 0.1889], ["Ga", 0.5, 0.75, 0.1889], ["In", 0.75, 0.5, 0.1889], ["As", 0.1151, 0.125, 0.1417], ["As", 0.385, 0.375, 0.1417], ["As", 0.1151, 0.625, 0.1417], ["As", 0.385, 0.875, 0.1417], ["As", 0.6151, 0.125, 0.1417], ["As", 0.885, 0.375, 0.1417], ["As", 0.6151, 0.625, 0.1417], ["As", 0.885, 0.875, 0.1417], ["Ga", 0.0031, 0.0017, 0.0931], ["In", 0.236, 0.2615, 0.0929], ["Ga", 0.9991, 0.5035, 0.0938], ["In", 0.2432, 0.7599, 0.094], ["Ga", 0.5016, 0.9969, 0.0957], ["In", 0.7556, 0.245, 0.0979], ["Ga", 0.4898, 0.5109, 0.0979], ["In", 0.7437, 0.7565, 0.0921], ["As", 0.1006, 0.3835, 0.0409], ["As", 0.3914, 0.1368, 0.0551], ["As", 0.1345, 0.9003, 0.0423], ["As", 0.3732, 0.6274, 0.048], ["As", 0.6268, 0.3943, 0.061], ["As", 0.8835, 0.1268, 0.0476], ["As", 0.6047, 0.875, 0.0406], ["As", 0.8923, 0.6387, 0.0464], ["Ga", 0.9639, 0.2654, 0.9949], ["In", 0.3207, 0.0032, 0.9956], ["Ga", 0.025, 0.7596, 0.0026], ["In", 0.2219, 0.5306, 0.9966], ["Ga", 0.5239, 0.2648, 0.0178], ["In", 0.725, 0.0343, 0.002], ["Ga", 0.4731, 0.7472, 0.9951], ["In", 0.7656, 0.4913, 0.0083], ["Al", 0.5848, 0.3551, 0.773], ["Al", 0.3319, 0.8822, 0.5485], ["O", 0.6277, 0.6056, 0.4968], ["O", 0.8185, 0.0385, 0.5691], ["Al", 0.1715, 0.6607, 0.7461], ["O", 0.5457, 0.8395, 0.875], ["Al", 0.1912, 0.1647, 0.7231], ["O", 0.4679, 0.0104, 0.6677], ["O", 0.4884, 0.6097, 0.6837], ["O", 0.1254, 0.6481, 0.5921], ["O", 0.6392, 0.2956, 0.9056], ["Al", 0.2515, 0.8905, 0.7797], ["Al", 0.4922, 0.1247, 0.5664], ["Al", 0.7533, 0.3811, 0.927], ["O", 0.8549, 0.5503, 0.7436], ["O", 0.7437, 0.1146, 0.8494], ["O", 0.2742, 0.3162, 0.5338], ["O", 0.4588, 0.4968, 0.523], ["Al", 0.4081, 0.381, 0.5526], ["O", 0.3311, 0.9636, 0.8804], ["O", 0.3753, 0.8491, 0.9647], ["O", 0.0342, 0.393, 0.7562], ["O", 0.9207, 0.5918, 0.6345], ["O", 0.3379, 0.1765, 0.7034], ["Al", 0.6605, 0.2952, 0.5724], ["O", 0.1074, 0.613, 0.494], ["O", 0.8505, 0.4439, 0.893], ["O", 0.9922, 0.8674, 0.6816], ["Al", 0.5932, 0.153, 0.849], ["O", 0.0074, 0.1626, 0.7975], ["O", 0.9291, 0.4024, 0.4882], ["Al", 0.7385, 0.9793, 0.755], ["O", 0.8034, 0.8965, 0.8785], ["Al", 0.3586, 0.6492, 0.8089], ["O", 0.0009, 0.9606, 0.594], ["O", 0.2193, 0.778, 0.5326], ["Al", 0.9312, 0.368, 0.8559], ["O", 0.6306, 0.9215, 0.5964], ["Al", 0.224, 0.7442, 0.6201], ["O", 0.111, 0.611, 0.7974], ["Al", 0.6608, 0.7722, 0.6023], ["O", 0.8033, 0.8625, 0.7321], ["O", 0.7815, 0.1214, 0.766], ["Al", 0.8636, 0.668, 0.5869], ["Hf", 0.3769, 0.2867, 0.6527], ["O", 0.3766, 0.6982, 0.8928], ["Al", 0.0787, 0.7047, 0.9154], ["O", 0.5329, 0.3374, 0.6586], ["O", 0.3434, 0.5088, 0.9488], ["Al", 0.1223, 0.9178, 0.6938], ["O", 0.2204, 0.8569, 0.6574], ["Al", 0.4029, 0.5287, 0.7182], ["O", 0.3598, 0.4254, 0.604], ["O", 0.5477, 0.2227, 0.7452], ["O", 0.0433, 0.3855, 0.5728], ["O", 0.2125, 0.2294, 0.7728], ["O", 0.2206, 0.9691, 0.5721], ["Al", 0.5262, 0.3523, 0.8735], ["O", 0.9434, 0.173, 0.6401], ["O", 0.9078, 0.9677, 0.8024], ["Al", 0.0429, 0.0204, 0.7872], ["Al", 0.6385, 0.4229, 0.6379], ["O", 0.1771, 0.8256, 0.9036], ["Hf", 0.6401, 0.0372, 0.648], ["O", 0.7541, 0.3376, 0.6182], ["O", 0.8, 0.6956, 0.6913], ["O", 0.3172, 0.6158, 0.7538], ["O", 0.8484, 0.3134, 0.8122], ["O", 0.9104, 0.3979, 0.68], ["O", 0.3011, 0.5337, 0.8392], ["Al", 0.5877, 0.5804, 0.7831], ["O", 0.9096, 0.5123, 0.818], ["O", 0.3567, 0.812, 0.6024], ["O", 0.388, 0.8806, 0.4953], ["O", 0.5326, 0.6488, 0.9543], ["Hf", 0.4608, 0.0786, 0.7293], ["O", 0.481, 0.3336, 0.9667], ["O", 0.732, 0.1863, 0.6771], ["Al", 0.9118, 0.9145, 0.9191], ["Al", 0.8489, 0.5464, 0.6814], ["Al", 0.1641, 0.2946, 0.5723], ["O", 0.5246, 0.6743, 0.587], ["O", 0.9204, 0.5432, 0.5602], ["O", 0.1173, 0.6601, 0.9714], ["O", 0.4929, 0.4905, 0.8914], ["O", 0.1525, 0.9513, 0.818], ["Al", 0.1632, 0.9628, 0.8751], ["Al", 0.997, 0.5368, 0.7689], ["O", 0.2107, 0.2864, 0.6257], ["O", 0.0852, 0.386, 0.8396], ["Al", 0.5037, 0.4836, 0.9511], ["O", 0.1616, 0.5801, 0.8952], ["O", 0.5106, 0.0605, 0.8179], ["Hf", 0.5016, 0.8975, 0.8188], ["O", 0.1187, 0.4745, 0.6481], ["O", 0.9454, 0.2229, 0.8751], ["O", 0.1415, 0.1054, 0.4979], ["O", 0.6738, 0.9031, 0.8001], ["Al", 0.2655, 0.4939, 0.6407], ["O", 0.1002, 0.2577, 0.6935], ["O", 0.8365, 0.3456, 0.9754], ["O", 0.34, 0.7982, 0.8114], ["O", 0.096, 0.1641, 0.5798], ["Al", 0.6888, 0.9866, 0.5499], ["O", 0.9688, 0.8088, 0.9509], ["Al", 0.5917, 0.5759, 0.5529], ["Al", 0.0917, 0.2899, 0.7923], ["Al", 0.8559, 0.6234, 0.8533], ["O", 0.6733, 0.4788, 0.8043], ["O", 0.9679, 0.6886, 0.8792], ["Al", 0.903, 0.9002, 0.5527], ["O", 0.3882, 0.1096, 0.9487], ["O", 0.5915, 0.078, 0.9022], ["O", 0.6615, 0.4773, 0.9549], ["O", 0.5674, 0.2925, 0.8247], ["O", 0.7818, 0.3114, 0.5375], ["O", 0.719, 0.3456, 0.7445], ["Al", 0.1003, 0.1845, 0.6405], ["Al", 0.3375, 0.1138, 0.8958], ["O", 0.9993, 0.9595, 0.5151], ["O", 0.8141, 0.7932, 0.6167], ["O", 0.6081, 0.4461, 0.5826], ["O", 0.0721, 0.5758, 0.7192], ["Al", 0.802, 0.4311, 0.7815], ["O", 0.5823, 0.0536, 0.5184], ["O", 0.6984, 0.5255, 0.6703], ["Al", 0.0595, 0.4073, 0.6977], ["O", 0.6451, 0.6747, 0.7466], ["O", 0.0211, 0.9978, 0.8967], ["Al", 0.3148, 0.5637, 0.897], ["O", 0.1277, 0.0234, 0.7386], ["O", 0.7993, 0.9809, 0.6565], ["O", 0.507, 0.6548, 0.8205], ["Al", 0.6956, 0.2007, 0.7304], ["Al", 0.814, 0.8659, 0.8235], ["O", 0.1765, 0.0635, 0.6609], ["Al", 0.0454, 0.1499, 0.9052], ["Al", 0.3293, 0.8313, 0.9095], ["Al", 0.729, 0.0244, 0.8947], ["O", 0.954, 0.7554, 0.5508], ["O", 0.7211, 0.6605, 0.5674], ["Hf", 0.3196, 0.9936, 0.6259], ["O", 0.7653, 0.8727, 0.5244], ["O", 0.1895, 0.1199, 0.8872], ["O", 0.6279, 0.0277, 0.7197], ["O", 0.319, 0.4337, 0.6892], ["O", 0.6082, 0.1597, 0.9853], ["O", 0.1755, 0.8093, 0.7416], ["Al", 0.9091, 0.4029, 0.5438], ["O", 0.6261, 0.1462, 0.5964], ["O", 0.4241, 0.9921, 0.5698], ["Al", 0.095, 0.032, 0.5533], ["O", 0.3072, 0.6365, 0.6433], ["O", 0.5919, 0.7677, 0.6542], ["O", 0.8348, 0.7256, 0.8051], ["O", 0.3912, 0.1602, 0.6108], ["Al", 0.4507, 0.6994, 0.6347], ["O", 0.4389, 0.2278, 0.8853], ["Al", 0.0904, 0.6994, 0.5392], ["Al", 0.031, 0.5232, 0.6049], ["Al", 0.8957, 0.0417, 0.6182], ["Al", 0.5284, 0.1909, 0.9366], ["Al", 0.6356, 0.6566, 0.6889], ["Al", 0.8601, 0.163, 0.8158], ["Al", 0.8419, 0.2754, 0.6566], ["Al", 0.7942, 0.7145, 0.7492], ["O", 0.3778, 0.9613, 0.7623], ["Hf", 0.5632, 0.6734, 0.8873], ["O", 0.8092, 0.0131, 0.943], ["O", 0.5124, 0.2698, 0.5479], ["O", 0.4972, 0.475, 0.7579], ["O", 0.7186, 0.6472, 0.8748], ["Al", 0.8516, 0.8382, 0.6729], ["O", 0.0521, 0.1937, 0.9577], ["Al", 0.1468, 0.5254, 0.8422]]}, "structure_after_r2scan": {"lattice_angstrom": [[11.782, 0.0, 0.0], [0.0, 11.782, 0.0], [0.0, 0.0, 31.19]], "sites_fractional": [["Ga", 0.0346, 0.018, 0.4638], ["In", 0.24, 0.2275, 0.4729], ["Ga", 0.0124, 0.5092, 0.4621], ["In", 0.2512, 0.7463, 0.4686], ["Ga", 0.4922, 0.9666, 0.475], ["In", 0.7852, 0.2821, 0.469], ["Ga", 0.5084, 0.5115, 0.4673], ["In", 0.7363, 0.7242, 0.4857], ["As", 0.1253, 0.3679, 0.4228], ["As", 0.396, 0.1208, 0.4294], ["As", 0.1213, 0.8709, 0.42], ["As", 0.3853, 0.625, 0.4223], ["As", 0.616, 0.3698, 0.4257], ["As", 0.8895, 0.127, 0.4246], ["As", 0.6196, 0.8576, 0.4282], ["As", 0.8791, 0.636, 0.4264], ["Ga", 0.0021, 0.2514, 0.3766], ["In", 0.2577, 0.0054, 0.3783], ["Ga", 0.9967, 0.7509, 0.377], ["In", 0.2513, 0.4983, 0.3766], ["Ga", 0.4999, 0.2465, 0.3784], ["In", 0.7458, 0.9947, 0.3807], ["Ga", 0.5026, 0.7523, 0.3773], ["In", 0.7503, 0.5031, 0.3791], ["As", 0.1151, 0.125, 0.3305], ["As", 0.385, 0.375, 0.3305], ["As", 0.1151, 0.625, 0.3305], ["As", 0.385, 0.875, 0.3305], ["As", 0.6151, 0.125, 0.3305], ["As", 0.885, 0.375, 0.3305], ["As", 0.6151, 0.625, 0.3305], ["As", 0.885, 0.875, 0.3305], ["Ga", 0.0, 0.0, 0.2833], ["In", 0.25, 0.25, 0.2833], ["Ga", 0.0, 0.5, 0.2833], ["In", 0.25, 0.75, 0.2833], ["Ga", 0.5, 0.0, 0.2833], ["In", 0.75, 0.25, 0.2833], ["Ga", 0.5, 0.5, 0.2833], ["In", 0.75, 0.75, 0.2833], ["As", 0.1151, 0.375, 0.2361], ["As", 0.385, 0.125, 0.2361], ["As", 0.1151, 0.875, 0.2361], ["As", 0.385, 0.625, 0.2361], ["As", 0.6151, 0.375, 0.2361], ["As", 0.885, 0.125, 0.2361], ["As", 0.6151, 0.875, 0.2361], ["As", 0.885, 0.625, 0.2361], ["Ga", 0.0, 0.25, 0.1889], ["In", 0.25, 0.0, 0.1889], ["Ga", 0.0, 0.75, 0.1889], ["In", 0.25, 0.5, 0.1889], ["Ga", 0.5, 0.25, 0.1889], ["In", 0.75, 0.0, 0.1889], ["Ga", 0.5, 0.75, 0.1889], ["In", 0.75, 0.5, 0.1889], ["As", 0.1151, 0.125, 0.1417], ["As", 0.385, 0.375, 0.1417], ["As", 0.1151, 0.625, 0.1417], ["As", 0.385, 0.875, 0.1417], ["As", 0.6151, 0.125, 0.1417], ["As", 0.885, 0.375, 0.1417], ["As", 0.6151, 0.625, 0.1417], ["As", 0.885, 0.875, 0.1417], ["Ga", 0.0036, 0.9995, 0.0929], ["In", 0.2379, 0.2586, 0.0929], ["Ga", 0.9994, 0.5009, 0.0934], ["In", 0.2445, 0.7576, 0.0937], ["Ga", 0.5023, 0.9948, 0.0951], ["In", 0.7561, 0.2437, 0.0977], ["Ga", 0.4926, 0.5073, 0.0975], ["In", 0.7443, 0.754, 0.0917], ["As", 0.0973, 0.3741, 0.0411], ["As", 0.3865, 0.1278, 0.054], ["As", 0.1308, 0.8932, 0.0409], ["As", 0.3706, 0.6186, 0.0482], ["As", 0.623, 0.3865, 0.0588], ["As", 0.8804, 0.1202, 0.0475], ["As", 0.5996, 0.8656, 0.0399], ["As", 0.8889, 0.631, 0.0454], ["Ga", 0.9638, 0.2516, 0.994], ["In", 0.3141, 0.9882, 0.9953], ["Ga", 0.0235, 0.7474, 0.0016], ["In", 0.2197, 0.5191, 0.9972], ["Ga", 0.5213, 0.2509, 0.0169], ["In", 0.7238, 0.0219, 0.002], ["Ga", 0.4667, 0.7331, 0.9937], ["In", 0.7651, 0.48, 0.0064], ["Al", 0.5809, 0.3317, 0.7726], ["Al", 0.3241, 0.87, 0.5492], ["O", 0.6191, 0.594, 0.4954], ["O", 0.8136, 0.0244, 0.5703], ["Al", 0.1678, 0.6302, 0.748], ["O", 0.5364, 0.82, 0.8746], ["Al", 0.1808, 0.1366, 0.7179], ["O", 0.4629, 0.9945, 0.6676], ["O", 0.4788, 0.5877, 0.6831], ["O", 0.1144, 0.6383, 0.5921], ["O", 0.6377, 0.2776, 0.9047], ["Al", 0.2466, 0.8647, 0.7815], ["Al", 0.4848, 0.1089, 0.5668], ["Al", 0.7503, 0.3648, 0.9257], ["O", 0.8489, 0.5264, 0.7429], ["O", 0.7368, 0.0928, 0.8479], ["O", 0.2706, 0.3067, 0.533], ["O", 0.4539, 0.4826, 0.5219], ["Al", 0.4052, 0.368, 0.5532], ["O", 0.323, 0.9452, 0.8801], ["O", 0.3679, 0.8326, 0.9634], ["O", 0.0206, 0.3661, 0.756], ["O", 0.9068, 0.5707, 0.6328], ["O", 0.3349, 0.1579, 0.7049], ["Al", 0.6551, 0.278, 0.5714], ["O", 0.1016, 0.6071, 0.4929], ["O", 0.8412, 0.4362, 0.89], ["O", 0.9833, 0.819, 0.6824], ["Al", 0.5843, 0.1308, 0.8485], ["O", 0.9959, 0.1358, 0.8011], ["O", 0.9205, 0.3953, 0.4859], ["Al", 0.734, 0.9537, 0.7553], ["O", 0.8007, 0.8775, 0.8781], ["Al", 0.3539, 0.6243, 0.8104], ["O", 0.9963, 0.9462, 0.5938], ["O", 0.209, 0.7702, 0.5324], ["Al", 0.9261, 0.3479, 0.856], ["O", 0.6254, 0.9033, 0.5964], ["Al", 0.2139, 0.7295, 0.6218], ["O", 0.1057, 0.5837, 0.7982], ["Al", 0.6501, 0.7538, 0.6025], ["O", 0.7914, 0.8366, 0.7306], ["O", 0.7769, 0.0972, 0.7638], ["Al", 0.8544, 0.6546, 0.5858], ["Hf", 0.3664, 0.2669, 0.6534], ["O", 0.3688, 0.6772, 0.8925], ["Al", 0.0728, 0.6844, 0.9149], ["O", 0.5229, 0.3157, 0.6577], ["O", 0.3406, 0.491, 0.9497], ["Al", 0.1077, 0.87, 0.6999], ["O", 0.2075, 0.8447, 0.6588], ["Al", 0.3971, 0.5055, 0.7184], ["O", 0.3579, 0.414, 0.6041], ["O", 0.5421, 0.2007, 0.7448], ["O", 0.0372, 0.3757, 0.5702], ["O", 0.1948, 0.1942, 0.7696], ["O", 0.2159, 0.9615, 0.5721], ["Al", 0.524, 0.3328, 0.873], ["O", 0.9375, 0.157, 0.6396], ["O", 0.8987, 0.9371, 0.7991], ["Al", 0.0331, 0.996, 0.7864], ["Al", 0.627, 0.4028, 0.6371], ["O", 0.1697, 0.8056, 0.9012], ["Hf", 0.6353, 0.0167, 0.6484], ["O", 0.7432, 0.3173, 0.6179], ["O", 0.7872, 0.6698, 0.6911], ["O", 0.3134, 0.5911, 0.7551], ["O", 0.841, 0.289, 0.8136], ["O", 0.9021, 0.3787, 0.6787], ["O", 0.2963, 0.5089, 0.8402], ["Al", 0.5822, 0.5564, 0.7834], ["O", 0.9041, 0.4861, 0.8174], ["O", 0.3452, 0.7958, 0.6031], ["O", 0.3787, 0.8706, 0.495], ["O", 0.5279, 0.6318, 0.9542], ["Hf", 0.4539, 0.0569, 0.7303], ["O", 0.478, 0.315, 0.965], ["O", 0.725, 0.1642, 0.6756], ["Al", 0.9078, 0.899, 0.9189], ["Al", 0.8377, 0.5241, 0.6804], ["Al", 0.1582, 0.2851, 0.5702], ["O", 0.5171, 0.6578, 0.5869], ["O", 0.9149, 0.5343, 0.5576], ["O", 0.1153, 0.6466, 0.9711], ["O", 0.4881, 0.4703, 0.8913], ["O", 0.1454, 0.9305, 0.817], ["Al", 0.1575, 0.9464, 0.8745], ["Al", 0.9899, 0.5114, 0.7695], ["O", 0.2049, 0.2817, 0.6235], ["O", 0.0806, 0.361, 0.8384], ["Al", 0.5002, 0.4651, 0.9509], ["O", 0.1564, 0.5563, 0.8959], ["O", 0.5053, 0.0376, 0.8161], ["Hf", 0.4971, 0.8739, 0.8178], ["O", 0.1084, 0.4612, 0.6473], ["O", 0.9414, 0.2178, 0.8835], ["O", 0.1384, 0.0994, 0.4966], ["O", 0.6681, 0.8778, 0.8003], ["Al", 0.2564, 0.4739, 0.6402], ["O", 0.0949, 0.2438, 0.6917], ["O", 0.8397, 0.3361, 0.9729], ["O", 0.3348, 0.773, 0.8121], ["O", 0.0891, 0.1555, 0.5787], ["Al", 0.6814, 0.9768, 0.5513], ["O", 0.9664, 0.7919, 0.9494], ["Al", 0.583, 0.5606, 0.5517], ["Al", 0.0813, 0.2625, 0.7913], ["Al", 0.8478, 0.5842, 0.858], ["O", 0.6689, 0.4545, 0.8036], ["O", 0.9604, 0.658, 0.8803], ["Al", 0.8972, 0.8926, 0.5509], ["O", 0.3854, 0.0907, 0.9483], ["O", 0.5878, 0.0582, 0.9019], ["O", 0.6583, 0.4605, 0.9537], ["O", 0.5623, 0.2702, 0.8242], ["O", 0.7763, 0.3007, 0.5362], ["O", 0.7156, 0.3192, 0.7443], ["Al", 0.0945, 0.1769, 0.6385], ["Al", 0.3329, 0.0949, 0.8958], ["O", 0.9948, 0.9542, 0.5146], ["O", 0.8012, 0.7706, 0.618], ["O", 0.6019, 0.431, 0.5816], ["O", 0.0696, 0.5471, 0.7203], ["Al", 0.7977, 0.406, 0.781], ["O", 0.5748, 0.04, 0.5184], ["O", 0.6869, 0.5025, 0.6702], ["Al", 0.0512, 0.3901, 0.6973], ["O", 0.6355, 0.6514, 0.7466], ["O", 0.0165, 0.9833, 0.8964], ["Al", 0.3097, 0.5419, 0.8977], ["O", 0.108, 0.995, 0.7351], ["O", 0.7968, 0.959, 0.6572], ["O", 0.5018, 0.6301, 0.8209], ["Al", 0.6876, 0.1753, 0.7291], ["Al", 0.8089, 0.8361, 0.8238], ["O", 0.1811, 0.0655, 0.6592], ["Al", 0.0436, 0.1349, 0.9074], ["Al", 0.3218, 0.8116, 0.9085], ["Al", 0.7251, 0.005, 0.894], ["O", 0.9434, 0.7463, 0.5496], ["O", 0.7129, 0.65, 0.5637], ["Hf", 0.3123, 0.9806, 0.6269], ["O", 0.76, 0.8678, 0.5228], ["O", 0.1852, 0.1039, 0.887], ["O", 0.6228, 0.0062, 0.7201], ["O", 0.3091, 0.4147, 0.6893], ["O", 0.6065, 0.1456, 0.9849], ["O", 0.1686, 0.78, 0.7439], ["Al", 0.9033, 0.3934, 0.5418], ["O", 0.6212, 0.1247, 0.595], ["O", 0.4203, 0.9744, 0.5708], ["Al", 0.0895, 0.0218, 0.5539], ["O", 0.296, 0.6191, 0.6436], ["O", 0.5813, 0.7484, 0.6547], ["O", 0.8273, 0.6978, 0.8044], ["O", 0.3825, 0.1456, 0.6097], ["Al", 0.4407, 0.6794, 0.6348], ["O", 0.4371, 0.2063, 0.8844], ["Al", 0.0812, 0.69, 0.5394], ["Al", 0.0227, 0.5107, 0.6042], ["Al", 0.8907, 0.0241, 0.6193], ["Al", 0.5254, 0.172, 0.9363], ["Al", 0.6258, 0.6351, 0.6889], ["Al", 0.8463, 0.1401, 0.8125], ["Al", 0.8334, 0.2569, 0.6559], ["Al", 0.786, 0.6886, 0.7493], ["O", 0.3686, 0.9366, 0.7619], ["Hf", 0.5561, 0.6541, 0.8875], ["O", 0.8048, 0.9961, 0.9425], ["O", 0.5073, 0.2543, 0.548], ["O", 0.4931, 0.451, 0.7571], ["O", 0.7106, 0.6278, 0.8747], ["Al", 0.84, 0.8117, 0.6733], ["O", 0.0564, 0.1701, 0.9611], ["Al", 0.1422, 0.4995, 0.8432]]}, "definitions": "The barrier for holes is the channel's valence edge less the insulator's, and that for electrons is the insulator's conduction edge less the channel's. By our own rule, the glass's valence edge passes over one filled level for every 20 anions, which in oxides usually puts it 0.2 to 0.7 eV under the highest, and with nitrogen can put it further. Its conduction edge passes over up to as many empty levels that are spread over fewer than ten atoms.", "run_times": ["r²SCAN and HSE06 on the channel's crystal in our DFT code (8 atoms): 279 s on 16 vCPUs (AMD EPYC).", "melt, quench and vibrations of the glass with PET-MAD, 6 runs (120 atoms): 1,011 to 3,952 s each on 4 vCPUs (AMD EPYC, Intel Xeon).", "r²SCAN relaxation of the glass in our DFT code, 6 runs (120 atoms): 106 to 282 s each on 16 vCPUs (AMD EPYC, Intel Xeon).", "levels of the glass in our DFT code, once with HSE06 and twice with dielectric-dependent PBE0, 6 runs (120 atoms): 231 to 403 s each on 16 vCPUs (AMD EPYC, Intel Xeon).", "melt and quench of the insulator on the channel with PET-MAD, 10 runs (263 atoms): 598 to 1,430 s each on 16 vCPUs (AMD EPYC, Intel Xeon).", "r²SCAN relaxation of the stack in our DFT code, 10 runs (263 atoms): 203 to 567 s each on 16 vCPUs (AMD EPYC, Intel Xeon)."]}